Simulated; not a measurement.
{"formula": "CuScSnS3", "space_group": "Cmc2_1", "property": "band gap", "method": {"name": "HSE06, without phonons or spin–orbit coupling, but for the values that name the coupling", "program": "dft", "known_error": "In our tests on 80 compounds of Cu or Ag, HSE06 missed the measured gap by 0.35 eV on average, and was usually too narrow."}, "notes": ["HSE06's band edges were sought on its k-mesh, at points where the ground state's bands lie at or near their edges, and where its own levels pointed to a narrower gap. So a place that symmetry doesn't fix is usually taken from those bands, and is only rough.", "The change that spin–orbit coupling makes to the gap is from HSE06 made self-consistent with it.", "Coordinates of k are in the reciprocal axes of the conventional cell."], "values": {"band_gap_eV": 1.96, "gap_type": "indirect", "valence_top_at": "Γ", "conduction_bottom_at": "near k = (0, 1, 0.39)", "least_direct_gap_eV": 2.13, "least_direct_gap_at": "near k = (0, 0.67, 0)", "band_gap_with_spin_orbit_eV": 1.96, "least_direct_gap_with_spin_orbit_eV": 2.12}, "structure": {"cell": {"a": 3.803, "b": 13.062, "c": 9.856}, "sites": [["Cu", "4a", 0, 0.0407, 0], ["Sc", "4a", 0, 0.496, 0.2575], ["Sn", "4a", 0, 0.2287, 0.4345], ["S", "4a", 0, 0.1232, 0.2066], ["S", "4a", 0, 0.1411, 0.812], ["S", "4a", 0, 0.4361, 0.0056]], "relaxed_in": "r²SCAN", "starting_structure": "a calculated one, made by putting other elements into a structure from the Materials Project or the Crystallography Open Database and relaxing it with the learned potential PET-OMat"}, "ground_state": {"method": "r²SCAN", "program": "dft", "energy_above_hull_meV_per_atom": 31, "band_gap_eV": 1.3, "band_gap_with_spin_orbit_eV": 1.3, "magnetic_order": "none"}, "run_times": {"this_property": ["HSE06 single point with band energies, 2 runs (12 atoms): 15 s (20 k-points, bands at 2 k-points) and 34 s (81 k-points, bands at 8 k-points) on 16 vCPUs (AMD EPYC).", "HSE06+SOC single point with band energies (12 atoms, 20 k-points, bands at 2 k-points): 94 s on 16 vCPUs (AMD EPYC).", "Together these used 38 vCPU-minutes."]}}